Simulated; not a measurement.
{"formula": "TbZnSn", "space_group": "P6_3/mmc", "property": "orbital make-up of the electronic states", "method": {"name": "r²SCAN, with Löwdin's projections of the states", "program": "our DFT code", "known_error": "In our tests on 61 crystals, our DFT code and VASP agreed within 0.05 eV on a centre and 1 point on a share nine times in ten, but another choice of orbitals often changes a share by 10 to 60% of itself, and typically moves a centre by 0.1 eV, or by 0.3 for an early metal's d and 0.7 for a metal's p."}, "notes": ["Our DFT code projects the states on free atoms' orbitals, made orthogonal by Löwdin's method, and our own script averages over energy, so counts and shares are approximate.", "A shell's centre is the mean energy of the middle 80% of its filled states, over all its element's atoms, and its marks are the means around their 10% and 90% points. Its count includes its share of the bonds, so a formally empty shell has one too.", "In our tests against measurement (in arXiv:1505.05245 and arXiv:2007.11150), r²SCAN put the d states of Zn and Cd 1.6 to 3.2 eV too high.", "Energies are from the Fermi level, and states are counted down to −17 eV. A shell may have gaps between its marks, so its centre is a mean and needn't be a level. Weight in a distant band can pull a mark far out, and the centre too.", "Densities of states are of both spins, and are converged to about 5%, except beside narrow peaks and in dips. Those at the Fermi level are averaged over about 0.1 eV, so beside a steep edge they take in its tail.", "The rest of the states lies in shells that aren't named, such as most elements' outer s, or in no orbital, as between the atoms. Most metals' empty p shells aren't projected on, so their neighbours' counts and shares take in part of that weight.", "The d shell of Tb is wide enough to take in part of the neighbours' states, so its weight in the filled states and at the Fermi level can be too high.", "These states are calculated without spin–orbit coupling, which would split Sn 5p.", "The remaining notes are on the crystal's structure and ground state.", "Tb is calculated as trivalent, with its 4f electrons held in the core, so their moment and levels are left out. Its PAW file is pslibrary's, regenerated with an added f projector that was set by agreement with VASP.", "The ground state's values with spin–orbit coupling are our DFT code's without it, plus the changes that VASP finds in r²SCAN, since our DFT code can't add it with our PAW files that hold 4f electrons in the core."], "structure": {"cell": {"a": 4.46, "c": 16.099}, "sites": [["Tb", "2a", 0, 0, 0], ["Tb", "2b", 0, 0, 0.25], ["Zn", "4f", "1/3", "2/3", 0.161], ["Sn", "4f", "1/3", "2/3", 0.6146]], "relaxed_in": "r²SCAN", "starting_structure": "a calculated one from the Materials Project"}, "values": {"filled_shells": {"Tb 5d": {"electrons_per_atom": 2.4, "centre_eV": -2.52, "lower_mark_eV": -7.0, "upper_mark_eV": -0.8}, "Zn 3d": {"electrons_per_atom": 9.9, "centre_eV": -7.91, "lower_mark_eV": -8.2, "upper_mark_eV": -7.6}, "Sn 5s": {"electrons_per_atom": 1.4, "centre_eV": -8.01, "lower_mark_eV": -9.4, "upper_mark_eV": -4.4}, "Sn 5p": {"electrons_per_atom": 3.5, "centre_eV": -2.66, "lower_mark_eV": -5.7, "upper_mark_eV": -1.2}}, "states_at_the_fermi_level_per_eV_per_atom": 0.15, "mean_states_per_eV_per_atom_in_ranges_from_the_fermi_level": {"−1.5 to 0 eV": 0.35, "−0.3 to 0 eV": 0.12, "0 to 0.3 eV": 0.18, "0 to 1.5 eV": 0.35}, "shares_at_the_fermi_level_percent": {"Tb 5d": 63, "Sn 5p": 20, "Sn 5s": 1, "Zn 3d": 1, "the rest": 14}, "states_at_the_fermi_level_per_eV_per_atom_of_its_element": {"Tb 5d": 0.29, "Zn 3d": 0.005, "Sn 5s": 0.006, "Sn 5p": 0.091}}, "ground_state": {"method": "r²SCAN", "program": "our DFT code", "energy_above_hull_meV_per_atom": 0, "magnetic_order_without_4f_moments": "none"}, "notes_on_the_results": {"notes": ["Within 1.5 eV of the Fermi level the density of states, per eV and atom and averaged over about 0.1 eV, is highest (0.76) at −1.15 eV. Within 1.5 eV of the Fermi level it is lowest (0.100) at −0.35 eV."]}, "run_times": {"this_property": ["Our DFT code, r²SCAN single point with density of states (12 atoms, 243 k-points, 1,156-point k-mesh for the density of states): 22 s on 16 vCPUs (AMD EPYC)."]}}